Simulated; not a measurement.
{"formula": "Hf3SnO8", "space_group": "P2", "property": "surface energy and band edges", "of": {"face": "(0 1 0)", "terminations": ["2 O, with Sn at 0.36 Å beneath it as cut", "2 O, with Hf at 0.44 Å and Hf at 1.26 Å beneath it as cut"]}, "method": {"name": "r²SCAN on a slab", "program": "dft"}, "notes": ["The cut breaks 7.9 Hf–O (2.18 Å) and 7.9 Sn–O (2.13 Å) bonds per nm², for the two new faces together.", "The slab's two sides differ, so its energy and stress are their means, and any pair of numbers is in the order of the terminations.", "The slab is bare and stoichiometric. A learned potential (PET-OMat) chose its cut.", "The values leave out spin–orbit coupling.", "The remaining notes are on the crystal's structure and ground state.", "The gap in r²SCAN is typically 20 to 30% too narrow, by our tests."], "caution": "Some of these results are doubtful; see the notes after them.", "values": {"mean_surface_energy_J_per_m2": null, "ionisation_energy_eV": null, "electron_affinity_eV": null}, "structure": {"cell": {"a": 4.882, "b": 5.728, "c": 5.217, "beta": 90.51}, "sites": [["Hf", "1a", 0, 0, 0], ["Hf", "1b", 0, 0.6424, 0.5], ["Hf", "1c", 0.5, 0.4998, 0], ["Sn", "1d", 0.5, 0.1474, 0.5], ["O", "2e", 0.2208, 0.7115, 0.83], ["O", "2e", 0.231, 0.9239, 0.329], ["O", "2e", 0.2729, 0.4225, 0.3251], ["O", "2e", 0.2752, 0.2105, 0.8249]], "relaxed_in": "r²SCAN", "starting_structure": "a calculated one from the Materials Project", "slab": {"atoms": 36, "thickness_A": 17.2, "surface_cell": {"a": 4.88, "b": 5.22, "gamma": 90.5}}}, "ground_state": {"method": "r²SCAN", "program": "dft", "energy_above_hull_meV_per_atom": 34, "magnetic_order": "none"}, "notes_on_the_results": {"notes": ["As cut, the slab has an electric field inside, from a polar cut or from charge that passes between its sides, and it wasn't relaxed. Another termination of this face needn't have one. Such a field tilts a slab's levels, and makes its energy depend on its thickness. So its figures are unreliable, and none is given as a value."], "on_the_method": {"known_error": "None applies, since it gives no value."}}, "run_times": {"this_property": ["The learned potential PET-OMat, first guess at the structure, which DFT may not use (12 atoms): 9 s on 4 vCPUs (AMD EPYC).", "The learned potential PET-OMat, screening and relaxations of candidate slabs, 5 runs (at most 128 atoms): from 1.7 min (1 face) to 7.6 min (13 faces) on 16 vCPUs (AMD EPYC), summing to 17 min.", "r²SCAN single point, 6 runs: from 19 s (24 atoms, 20 k-points, cell with vacuum) to 6.8 min (60 atoms, 88 k-points, cell with vacuum) on 16 vCPUs, summing to 14 min.", "r²SCAN single point, 8 runs: from 10 s (12 atoms, 100 k-points) to 5.6 min (60 atoms, 12 k-points, cell with vacuum) on 4 vCPUs, summing to 13 min.", "r²SCAN single point, 6 runs: from 24 s (36 atoms, 20 k-points, cell with vacuum) to 2.3 min (60 atoms, 84 k-points, cell with vacuum) on 16 vCPUs (AMD EPYC), summing to 5.2 min.", "r²SCAN single point (24 atoms, 9 k-points, cell with vacuum): 27 s on 4 vCPUs (AMD EPYC).", "r²SCAN relaxation in a fixed cell (24 atoms, 12 k-points, cell with vacuum, 5 steps): 30 s on 16 vCPUs (AMD EPYC).", "r²SCAN relaxation in a fixed cell (36 atoms, 12 k-points, cell with vacuum, 7 steps): 31 s on 16 vCPUs (AMD EPYC).", "r²SCAN single point with band energies (36 atoms, 20 k-points, bands at 38 k-points, cell with vacuum): 1.9 min on 16 vCPUs (AMD EPYC).", "r²SCAN single point with band energies (12 atoms, 36 k-points, bands at 1 k-point): 8 s on 4 vCPUs (AMD EPYC).", "HSE06 single point with band energies (12 atoms, 36 k-points, bands at 2 k-points): 15 s on 16 vCPUs (AMD EPYC).", "HSE06 single point (24 atoms, 9 k-points, cell with vacuum): 36 s on 16 vCPUs (AMD EPYC).", "r²SCAN single point with band energies (12 atoms, 54 k-points, bands at 1 k-point): 14 s on 4 vCPUs (Intel Xeon Platinum 8175M).", "Together these used 12 vCPU-hours.", "These runs were for 7 cuts of its faces together."]}}